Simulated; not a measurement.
{"formula": "Tl2CrF6", "space_group": "P-3m1", "property": "effective masses", "method": {"name": "r²SCAN+U without spin–orbit coupling or phonons, as the bare bands' conductivity masses, averaged over each edge's carriers at 300 K", "program": "The DFT code and BoltzTraP2 26.3.1"}, "notes": ["A carrier's mass is the harmonic mean over directions.", "The distance to the next band is the least at one k-point, among the states within 0.1 eV of the edge.", "The masses are averaged over magnetic domains.", "The moments are held in their order, which a real crystal may have lost at 300 K. Another order, even of nearly the same energy, can halve or double a heavy mass.", "Values are capped at 50 mₑ. A heavier mass is only rough, and the interpolation's noise can make it far too light.", "These masses can depend strongly on the U, and with the same U two codes differed by a quarter in one of our tests. Real carriers in such a crystal may hop as small polarons, which are left out.", "The remaining notes are on the crystal's structure and ground state.", "In our tests on five chlorides and bromides, the gap in r²SCAN with a U was up to 1.5 eV too narrow. We have tested no fluoride, whose gap may be several eV too narrow.", "r²SCAN+U can choose the wrong magnetic order, or give one to a crystal that really has none."], "caution": "Some of these results are doubtful; see the notes after them.", "structure": {"cell": {"a": 5.858, "c": 4.761}, "sites": [["Tl", "2d", "1/3", "2/3", 0.3], ["Cr", "1a", 0, 0, 0], ["F", "6i", 0.1494, 0.8506, 0.7836]], "relaxed_in": "r²SCAN+U (U = 1 eV on Cr)", "starting_structure": "a calculated one from the Alexandria database"}, "values": {"electron_mass_mₑ": 48, "electron_masses_by_direction_mₑ": {"in the ab plane": 45, "along c": "over 50"}, "electron_density_of_states_mass_mₑ": 14, "effective_density_of_conduction_states_at_300_K_per_cm3": 1.3e+21, "distance_to_the_next_conduction_band_of_its_spin_eV": 1.46, "hole_mass_mₑ": 3.8, "hole_masses_by_direction_mₑ": {"in the ab plane": 2.7, "along c": 21}, "hole_density_of_states_mass_mₑ": 8.8, "effective_density_of_valence_states_at_300_K_per_cm3": 6.6e+20, "distance_to_the_next_valence_band_of_its_spin_eV": 0.06}, "ground_state": {"method": "r²SCAN+U", "program": "dft", "energy_above_hull_meV_per_atom": 49, "magnetic_order": "antiferromagnetic", "kind_of_order_is_decided_in_this_method": false}, "notes_on_the_results": {"notes": ["Electrons: 45.4 mₑ in the ab plane and 54 along c, with a harmonic mean of 48.1. Their density-of-states mass, with all bands and valleys, is 14.1 mₑ. At the edge's own wavevector, the next band of its spin lies 1.50 eV higher. Among the states within 0.1 eV of the edge, that vertical distance falls to about 1.46 eV.", "The gap of these bands, 0.93 eV, is well under HSE06's, 2.39, but HSE06 can overstate the gaps of such compounds, so either may be the nearer.", "The magnetic cell is twice as large as the crystal's primitive cell. That folds the bands, so the next band can be the same one, brought from another wavevector.", "The remaining notes are on the crystal's structure and ground state.", "The magnetic order is undecided, since the lowest states are too close to rank with confidence.", "The gap depends on the order: in r²SCAN+U and on the same k-points, another state, with a net moment of 2.0 μB per formula unit, has a gap that is 0.20 eV narrower."], "on_the_method": {"known_error": "We have no test on magnets or on bands as narrow as its electrons' and holes', whose masses depend strongly on the functional and the U, and whose real carriers often hop as small polarons."}}, "run_times": {"this_property": ["r²SCAN+U single point with band energies, 6 runs (18 atoms, 192 k-points, spin-polarised): from 19 s (bands at 1 k-point) to 77 s (bands at 320 k-points) on 16 vCPUs (Intel Xeon), summing to 4.8 min.", "BoltzTraP2, band interpolation and Boltzmann transport (18 atoms, 6 bands, 560 irreducible k-points): 4 s on 4 vCPUs (AMD EPYC).", "Together these used 77 vCPU-minutes."]}}